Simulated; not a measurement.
{"formula": "Ba5Ta2O9Cl2", "space_group": "P6_3/mmc", "property": "band gap under pressure", "method": {"name": "r²SCAN, from cells of slightly less and more volume with the shape and atoms relaxed, at 0 K", "program": "dft", "known_error": "In our tests of r²SCAN on nine mostly stiff crystals without moments, the gap's dE/d ln V was on average 1.0 eV from the measured one and its dE/dP 7 meV per GPa, though a soft crystal's error per GPa can be many times that."}, "notes": ["The slopes leave out spin–orbit coupling, which can change them.", "The remaining notes are on the crystal's structure and ground state.", "In a wide-gap oxide of Ti, V, Nb, Ta, Mo or W, the gap in r²SCAN is typically 0 to 15% below the measured edge of absorption, by our tests."], "caution": "Some of these results are doubtful; see the notes after them.", "values": {"gap_slope_with_pressure_meV_per_GPa": 1.7, "gap_slope_with_log_volume_eV": -0.1, "least_direct_gap_slope_with_log_volume_eV": -0.1, "hydrostatic_bulk_modulus_GPa": 55.3}, "structure": {"cell": {"a": 5.966, "c": 24.959}, "sites": [["Ba", "2c", "1/3", "2/3", 0.25], ["Ba", "4f", "1/3", "2/3", 0.0822], ["Ba", "4f", "1/3", "2/3", 0.6725], ["Ta", "4e", 0, 0, 0.1898], ["O", "6h", 0.852, 0.704, 0.25], ["O", "12k", 0.1628, 0.3256, 0.1557], ["Cl", "4f", "1/3", "2/3", 0.5473]], "relaxed_in": "r²SCAN", "starting_structure": "a measured one from the Crystallography Open Database"}, "ground_state": {"method": "r²SCAN", "program": "dft", "energy_above_hull_meV_per_atom": 0, "band_gap_eV": 4.15, "band_gap_with_spin_orbit_eV": 4.15, "magnetic_order": "none"}, "notes_on_the_results": {"notes": ["With 2% less and more volume (steps of 0.02 in ln V), and the shape and atoms relaxed, the pressure changes by +1.17 and −1.04 GPa, which is a bulk modulus of 55.3 GPa. Each 1% of volume changes a by 0.31% and c by 0.37%.", "The r²SCAN gap changes by +2 meV when squeezed and by −2 meV when stretched, so dE/d ln V is −0.10 eV and dE/dP is 1.7 meV per GPa.", "The gap stays direct, so the least direct gap has nearly the same slope.", "A slope of under 1 eV in the volume is within the method's error, so even its sign is unsure."]}, "run_times": {"this_property": ["r²SCAN relaxation in a fixed cell, 7 runs (36 atoms, 98 k-points): from 29 s (3 steps) to 54 s (5 steps) on 16 vCPUs (AMD EPYC), summing to 4.5 min.", "r²SCAN single point with band energies, 3 runs (36 atoms, 16 k-points, bands at 20 k-points): 16 to 18 s each on 16 vCPUs (AMD EPYC), summing to 51 s.", "Together these used 86 vCPU-minutes."]}}